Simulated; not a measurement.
{"formula": "CaNb4O6", "space_group": "P4/mmm", "property": "electron–phonon coupling and superconductivity", "method": {"name": "An attempt at harmonic phonons and their coupling to the electrons by linear response in r²SCAN, without spin–orbit coupling", "program": "dft", "known_error": "In our tests, several metals that have been made had an imaginary phonon in PBEsol, and of the 48 that didn't, three had one in r²SCAN."}, "values": {"electron_phonon_coupling_lambda": null, "superconducting_temperature_K": null}, "structure": {"cell": {"a": 4.164, "c": 8.003}, "sites": [["Ca", "1a", 0, 0, 0], ["Nb", "2e", 0, 0.5, 0.5], ["Nb", "2h", 0.5, 0.5, 0.2498], ["O", "1b", 0, 0, 0.5], ["O", "1c", 0.5, 0.5, 0], ["O", "4i", 0, 0.5, 0.2327]], "relaxed_in": "r²SCAN", "starting_structure": "a calculated one from the Alexandria database"}, "ground_state": {"method": "r²SCAN", "program": "dft", "energy_above_hull_meV_per_atom": 94, "magnetic_order": "none"}, "notes_on_the_results": {"notes": ["No value is given. In r²SCAN it has an imaginary harmonic phonon, of 13.9i meV at Γ. The crystal may distort, or be held by its atoms' own motion, or the functional may be wrong. Over the two modes of that frequency, Ca has 64% of the atoms' mean square displacement and O 36%. That displacement is 100% in the plane of a and b. Of the mean square motion between Ca and its nearest neighbours (O), 40% is along the bonds and the rest across them."]}, "run_times": {"this_property": ["r²SCAN single point, 2 runs (11 atoms): 7 s (64 k-points) and 19 s (600 k-points) on 4 vCPUs (Intel Xeon).", "r²SCAN relaxation (11 atoms, 294 k-points, 3 steps): 9 s on 16 vCPUs (Intel Xeon).", "r²SCAN DFPT electron–phonon coupling with its ground state, Boltzmann resistivity and Eliashberg equations, stopped early after an imaginary phonon (11 atoms, 216 k-points, 8-point q-mesh): 2.2 min on 60 vCPUs (Intel Xeon).", "Together these used 2.3 vCPU-hours."]}}